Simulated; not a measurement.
{"formula": "Sc5Rh4Pt", "space_group": "P4/mmm", "property": "relaxed structure and formation energy", "method": {"name": "r²SCAN", "program": "dft", "known_error": "On alloys and other crystals with few anions or none in our tests, it missed measured formation enthalpies by 0.05 eV per atom and volumes by 1.5% on average. Its competing phases and elements may have used any of our builds. Put on one zero, their energies agreed within 0.13 meV per atom in nine of ten, but about one magnetic run in fifty ended in another state."}, "notes": ["A learned potential took the relaxation's first steps, and DFT finished it. No distortion of lower symmetry was looked for, except any that an order of spins or orbitals brings, so the crystal may be unstable against one.", "The values with spin–orbit coupling rest on a further run, with no atom moved. All the others leave it out.", "The hull is built from a list of measured and predicted phases of these elements, in the same method. Most of those were relaxed by a learned potential and then loosely by DFT, which in a few left the potential's cell as it was.", "In our tests the cohesive energies of 22 transition metals missed by 0.4 eV per atom on average, and a compound carries its elements' errors in proportion.", "The states at the Fermi level are averaged over about 0.1 eV.", "A label such as Sc1 counts that element's sites, in the structure's order.", "The formation energy is relative to hcp Sc (ferromagnetic in r²SCAN, unlike the real metal; the moments lower that metal by about 40 meV per Sc atom), fcc Rh and fcc Pt.", "Our list of phases has no other structure of this formula, so none was compared."], "structure": {"cell": {"a": 3.244, "c": 15.941}, "sites": [["Sc", "1a", 0, 0, 0], ["Sc", "2g", 0, 0, 0.1992], ["Sc", "2g", 0, 0, 0.398], ["Rh", "2h", 0.5, 0.5, 0.0999], ["Rh", "2h", 0.5, 0.5, 0.2997], ["Pt", "1d", 0.5, 0.5, 0.5]], "relaxed_in": "r²SCAN", "before_relaxation": {"source": "a calculated one from the Open Quantum Materials Database", "space_group": "P4/mmm", "cell": {"a": 3.198, "c": 16.548}, "sites": [["Sc", "1a", 0, 0, 0], ["Sc", "2g", 0, 0, 0.1983], ["Sc", "2g", 0, 0, 0.397], ["Rh", "2h", 0.5, 0.5, 0.0993], ["Rh", "2h", 0.5, 0.5, 0.2984], ["Pt", "1d", 0.5, 0.5, 0.5]]}}, "values": {"formation_energy_eV_per_atom": -1.114, "energy_above_hull_meV_per_atom": 10, "cohesive_energy_eV_per_atom": 5.87, "band_gap_eV": 0.0, "states_at_fermi_level_per_eV_per_atom": 0.41, "unenhanced_sommerfeld_coefficient_mJ_per_K2_per_mol_of_atoms": 0.96, "density_g_per_cm3": 8.23, "volume_Å3_per_atom": 16.78, "magnetic_order": "none", "formation_energy_with_spin_orbit_eV_per_atom": -1.107, "band_gap_with_spin_orbit_eV": 0.0, "states_at_fermi_level_with_spin_orbit_per_eV_per_atom": 0.41, "dimensions_of_bonding": 3, "is_polar": false, "nearest_neighbours_Å": {"Sc–Rh": 2.78, "Sc–Pt": 2.81}, "neighbours": {"Sc1": "8 Rh at 2.79 Å and 6 Sc (2 at 3.18 and 4 at 3.24 Å)", "Sc2": "8 Rh (4 at 2.79 and 4 at 2.80 Å) and 6 Sc (1 at 3.17, 1 at 3.18 and 4 at 3.24 Å)", "Sc3": "4 Rh at 2.78 Å, 4 Pt at 2.81 Å and 6 Sc (1 at 3.17, 4 at 3.24 and 1 at 3.25 Å)", "Rh1": "8 Sc at 2.79 Å and 6 Rh (1 at 3.18, 1 at 3.19 and 4 at 3.24 Å)", "Rh2": "8 Sc (4 at 2.78 and 4 at 2.80 Å), 5 Rh (1 at 3.18 and 4 at 3.24 Å) and 1 Pt at 3.19 Å", "Pt": "8 Sc at 2.81 Å, 2 Rh at 3.19 Å and 4 Pt at 3.24 Å"}, "lowest_mixture_of_other_formulas": [{"formula": "ScRh", "space_group": "Pm-3m", "share_of_atoms": 0.8, "formation_energy_eV_per_atom": -1.075, "structure_is_from": "the Materials Project"}, {"formula": "ScPt", "space_group": "Cmcm", "share_of_atoms": 0.2, "formation_energy_eV_per_atom": -1.32, "structure_is_from": "OQMD"}], "energy_above_that_mixture_meV_per_atom": 10}, "notes_on_the_results": {"notes": ["The ScPt in the mixture lies 15 meV per atom below a measured form, which is in space group Pm-3m (COD 1523662).", "The relaxed crystal is itself among the listed phases, one from OQMD.", "No lower state came from starting with parallel spins."]}, "run_times": {"relaxation_and_ground_state": ["The learned potential PET-MAD, first guess at the structure, which DFT may not use (10 atoms): 13 s on 4 vCPUs (AMD EPYC).", "r²SCAN single point, 5 runs (10 atoms): from 11 s (256 k-points, light settings) to 21 s (256 k-points, spin-polarised, light settings) on 4 vCPUs (AMD EPYC), summing to 79 s.", "r²SCAN relaxation (10 atoms, 256 k-points, 6 steps): 11 s on 16 vCPUs (AMD EPYC).", "r²SCAN single point with band energies (10 atoms, 288 k-points, bands at 141 k-points): 11 s on 16 vCPUs (AMD EPYC).", "r²SCAN single point with density of states (10 atoms, 162 k-points, 1,296-point k-mesh for the density of states): 18 s on 4 vCPUs (AMD EPYC).", "r²SCAN+SOC single point with density of states (10 atoms, 162 k-points, 1,296-point k-mesh for the density of states): 31 s on 16 vCPUs (AMD EPYC).", "Together these used 21 vCPU-minutes."]}}